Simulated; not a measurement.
{"formula": "RaCe2Mn2O7", "space_group": "I4/mmm", "property": "electric field gradients and quadrupole couplings", "method": {"name": "r²SCAN+U (U = 1 eV on Ce and 1.7 eV on Mn)", "program": "dft", "known_error": "In our tests on 74 crystals, none a known magnet or with a U, 83 quadrupole couplings lay typically 10% from the measured ones, but small ones can be far off, and in four salts with nearly degenerate d orbitals Fe's Mössbauer splittings were mostly 1.6 to 3 times too large."}, "notes": ["The gradients are for atoms at rest. Vzz is the tensor's principal value of largest size. A coupling is the size of eQVzz/h, for the isotope's tabulated quadrupole moment Q (Stone, IAEA, INDC(NDS)-0833, 2021). A site's number counts its element's sites in the structure's order.", "Spin–orbit coupling is left out, which can move the gradients at and beside Ce. In our tests it moved some heavy elements' by next to nothing, and Bi's in Bi₂Se₃ by over half.", "We haven't compared a gradient at Ra with measurement, so the known error doesn't cover it.", "The gradients are those of the magnetic state, whose order, uneven filling of the orbitals or slight distortion can give a site a gradient or an asymmetry that the structure's symmetry forbids. Where it makes a site's atoms differ, the largest is given. An NQR line leaves out the hyperfine field of that order, which would split it.", "The remaining notes are on the crystal's structure and ground state.", "Nearly all the compounds of Ra from which the hull is built are copies of like elements' compounds, so a missing competing phase is likelier than usual.", "r²SCAN+U can choose the wrong magnetic order, or give one to a crystal that really has none."], "caution": "Some of these results are doubtful; see the notes after them.", "values": {"sites": {"Ra": {"Vzz_1e21_V_per_m2": 23.6, "asymmetry": 0.0}, "Ce": {"Vzz_1e21_V_per_m2": null}, "Mn": {"Vzz_1e21_V_per_m2": 1.29, "asymmetry": 0.08, "Vzz_axis": "along c (towards a neighbouring O)", "isotope": "55Mn", "quadrupole_coupling_size_MHz": 10.3, "highest_NQR_line_MHz": 3.07}, "O1": {"Vzz_1e21_V_per_m2": 9.66, "asymmetry": 0.0, "isotope": "17O", "quadrupole_coupling_size_MHz": 5.98, "highest_NQR_line_MHz": 1.79}, "O2": {"Vzz_1e21_V_per_m2": -0.73, "asymmetry": 0.07, "isotope": "17O", "quadrupole_coupling_size_MHz": 0.449, "highest_NQR_line_MHz": 0.135}, "O3": {"Vzz_1e21_V_per_m2": 6.43, "asymmetry": 0.04, "isotope": "17O", "quadrupole_coupling_size_MHz": 3.98, "highest_NQR_line_MHz": 1.19}}}, "structure": {"cell": {"a": 3.971, "c": 20.673}, "sites": [["Ra", "2a", 0, 0, 0], ["Ce", "4e", 0, 0, 0.1826], ["Mn", "4e", 0, 0, 0.3993], ["O", "2b", 0, 0, 0.5], ["O", "4e", 0, 0, 0.291], ["O", "8g", 0, 0.5, 0.1106]], "relaxed_in": "r²SCAN+U (U = 1 eV on Ce and 1.7 eV on Mn)", "starting_structure": "a guess, made by putting other elements into another crystal's structure, with its cell estimated from like compounds, by learned potentials and a fit to DFT's volumes"}, "ground_state": {"method": "r²SCAN+U", "program": "dft", "energy_above_hull_meV_per_atom": 67, "magnetic_order": "ferromagnetic", "kind_of_order_is_decided_in_this_method": false}, "notes_on_the_results": {"notes": ["In 10²¹ V/m², Vzz comes out as −15.3 (asymmetry 0.03) at Ce. That isn't given as a value, since the f shell may be partly filled, and this calculation can't be relied on for which of its orbitals are filled.", "Among the atoms of Mn, Vzz lies along 2 different directions.", "By Löwdin's projections, Mn's d orbitals hold 5.10 electrons, and dxy + dx²−y² − (dxz + dyz)/2 − dz² is −0.09, with z along the axis of Vzz. These counts move charge from anions to cations, so they compare only between sites with like neighbours, and to about 0.03 electron. A positive imbalance makes Vzz more positive, but uneven p orbitals, which aren't counted, often outweigh it.", "At Ra, O1, O2 and O3, a coarser mesh of k-points may change the gradient by up to a quarter, or by 0.04 × 10²¹ V/m² where it is small.", "The remaining notes are on the crystal's structure and ground state.", "The search of magnetic orders also led to another form, with space group C2 and 13.90 Å³ per atom, which is 15 meV per atom lower, and which the energy above the hull doesn't count.", "An order of the f orbitals shifts atoms by up to 0.07 Å, which is averaged out in the structure that is given.", "The electrons with a U may settle in several states, and this is the lowest that a search found in this cell.", "The crystal comes out as a metal with its U, which suits insulators: a U favours moments, and an order of charges or orbitals that would open a gap can be missed."]}, "run_times": {"this_property": ["r²SCAN+U single point with electric field gradients, 2 runs (12 atoms, spin-polarised): 3.0 min (540 k-points) and 3.9 min (1,152 k-points) on 16 vCPUs (Intel Xeon).", "r²SCAN+U single point (12 atoms, 540 k-points, spin-polarised): 2.6 min on 16 vCPUs (Intel Xeon).", "Together these used 2.5 vCPU-hours."]}}